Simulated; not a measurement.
{"formula": "Cu2MgV2O8", "space_group": "C2/m", "property": "electric field gradients and quadrupole couplings", "method": {"name": "r²SCAN+U (U = 3 eV on Cu and 1 eV on V)", "program": "dft", "known_error": "In our tests on 74 crystals, none a known magnet or with a U, 83 quadrupole couplings lay typically 10% from the measured ones, but small ones can be far off, and in four salts with nearly degenerate d orbitals Fe's Mössbauer splittings were mostly 1.6 to 3 times too large."}, "notes": ["The gradients are for atoms at rest. Vzz is the tensor's principal value of largest size. A coupling is the size of eQVzz/h, for the isotope's tabulated quadrupole moment Q (Stone, IAEA, INDC(NDS)-0833, 2021). A site's number counts its element's sites in the structure's order.", "The remaining notes are on the crystal's structure and ground state.", "In our tests on ten oxides and oxychlorides of divalent Cu, the gap in r²SCAN with a U missed measured ones by 0.4 eV on average, and was from 1.0 too narrow to 0.4 too wide.", "r²SCAN+U can choose the wrong magnetic order, or give one to a crystal that really has none."], "caution": "Some of these results are doubtful; see the notes after them.", "values": {"sites": {"Cu": {"Vzz_1e21_V_per_m2": -16.4, "asymmetry": 0.07, "Vzz_axis": "at 88° to its shortest bond (to O)", "isotope": "63Cu", "quadrupole_coupling_size_MHz": 87.3, "highest_NQR_line_MHz": 43.7}, "Mg": {"Vzz_1e21_V_per_m2": 0.83, "asymmetry": 0.69, "isotope": "25Mg", "quadrupole_coupling_size_MHz": 3.97, "highest_NQR_line_MHz": 1.11}, "V": {"Vzz_1e21_V_per_m2": -1.52, "asymmetry": 0.55, "isotope": "51V", "quadrupole_coupling_size_MHz": 1.91, "highest_NQR_line_MHz": 0.397}, "O1": {"Vzz_1e21_V_per_m2": -3.27, "asymmetry": 0.65, "isotope": "17O", "quadrupole_coupling_size_MHz": 2.02, "highest_NQR_line_MHz": 0.567}, "O2": {"Vzz_1e21_V_per_m2": -4.23, "asymmetry": 0.62, "isotope": "17O", "quadrupole_coupling_size_MHz": 2.62, "highest_NQR_line_MHz": 0.738}, "O3": {"Vzz_1e21_V_per_m2": 2.1, "asymmetry": 0.85, "isotope": "17O", "quadrupole_coupling_size_MHz": 1.3, "highest_NQR_line_MHz": 0.352}}}, "structure": {"cell": {"a": 10.237, "b": 5.817, "c": 5.589, "beta": 119.05}, "sites": [["Cu", "4e", 0.25, 0.25, 0], ["Mg", "2c", 0, 0, 0.5], ["V", "4i", 0.3654, 0, 0.6122], ["O", "4i", 0.2352, 0, 0.7535], ["O", "4i", 0.2675, 0, 0.2544], ["O", "8j", 0.0274, 0.2672, 0.2822]], "relaxed_in": "r²SCAN+U (U = 3 eV on Cu and 1 eV on V)", "starting_structure": "a calculated one from the Materials Project"}, "ground_state": {"method": "r²SCAN+U", "program": "dft", "energy_above_hull_meV_per_atom": 21, "magnetic_order": "antiferromagnetic"}, "notes_on_the_results": {"notes": ["Among the atoms of Cu, Vzz lies along 2 different directions.", "By Löwdin's projections, Cu's d orbitals hold 9.25 electrons, and dxy + dx²−y² − (dxz + dyz)/2 − dz² is −0.67, with z along the axis of Vzz. These counts move charge from anions to cations, so they compare only between sites with like neighbours, and to about 0.03 electron. A positive imbalance makes Vzz more positive, but uneven p orbitals, which aren't counted, often outweigh it.", "The gradients are those of the magnetic state, whose order, uneven filling of the orbitals or slight distortion can give a site a gradient or an asymmetry that the structure's symmetry forbids. Where it makes a site's atoms differ, the largest is given. Vzz runs from −1.52 to −1.47 at V. An NQR line leaves out the hyperfine field of that order, which would split it.", "Where the asymmetry is near 1, Vzz's sign and axis say little.", "The remaining notes are on the crystal's structure and ground state.", "The crystal's relaxation moved far from the starting structure.", "The crystal lies 21 meV per atom above another structure of this formula, a measured one (COD 2002785) in space group P2_1/c.", "The electrons with a U may settle in several states, and this is the lowest that a search found in this cell."]}, "run_times": {"this_property": ["r²SCAN+U single point with electric field gradients (26 atoms, 168 k-points, spin-polarised): 85 s on 16 vCPUs (AMD EPYC).", "r²SCAN+U single point (26 atoms, 168 k-points, spin-polarised): 2.3 min on 16 vCPUs (AMD EPYC).", "Together these used 59 vCPU-minutes."]}}